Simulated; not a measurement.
{"formula": "CaZr2TeO8", "space_group": "Cmmm", "property": "point defect", "of": {"defect": "F on O's site", "site": ["O", "4i", 0, 0.3204, 0]}, "method": {"name": "r²SCAN supercell at one k-point, searched from several starting structures in PBEsol, corrected for its size, and set against HSE06's band edges", "program": "VASP 6.6.1, with our DFT code for the band edges and the permittivity, and pydefect 0.10.1 for the correction"}, "notes": ["The remaining notes are on the crystal's structure and ground state.", "The gap in r²SCAN is typically 20 to 30% too narrow, by our tests."], "caution": "Some of these results are doubtful; see the notes after them.", "structure": {"cell": {"a": 6.759, "b": 6.889, "c": 6.605}, "sites": [["Ca", "2a", 0, 0, 0], ["Zr", "4l", 0, 0.5, 0.2442], ["Te", "2d", 0, 0, 0.5], ["O", "4i", 0, 0.3204, 0], ["O", "4j", 0, 0.285, 0.5], ["O", "8o", 0.195, 0, 0.2894]], "relaxed_in": "r²SCAN", "starting_structure": "a calculated one from the Alexandria database"}, "values": {"host_band_gap_eV": 3.94, "stable_charges": null, "transition_levels": [{"charges": "+1/0", "above_valence_band_eV": null, "below_conduction_band_eV": null}, {"charges": "0/-1", "above_valence_band_eV": null, "below_conduction_band_eV": null}], "formation_energy_with_fermi_level_at_valence_band_top_eV": {"+1": -1.79, "0": null, "-1": 4.72}, "formation_energy_with_fermi_level_in_mid_gap_eV": 0.18, "growth_for_these_energies": {"favours_the_defect": "most", "chemical_potentials_from_elements_at_0_K_eV": {"F": -3.21, "O": -1.1}, "in_equilibrium_with": ["the phases into which the crystal would decompose, in its place", "O₂ gas at 1000 K and 1 bar", "solid ZrO₂ from the Materials Project", "solid CaZrTeO₆ from our own calculations", "solid CaF₂ from the Materials Project", "solid CaTe₂O₅ from the Materials Project"]}, "unpaired_electrons": {"+1": 0, "0": 1, "-1": 0}}, "ground_state": {"method": "r²SCAN", "program": "our DFT code", "energy_above_hull_meV_per_atom": 63, "magnetic_order": "none"}, "notes_on_the_results": {"notes": ["Charges from +1 to −1 were calculated, in a supercell of 48 atoms whose images lie 9.5 Å apart. There, at one mean-value k-point, away from Γ, VASP relaxed 13 defect structures with PBEsol, and then, with r²SCAN, the best at each charge that the defect held. A relaxation stops, often at its first step in the second functional, once it is predicted to gain under 4 meV more in the first or 8 meV in the second, and that gain is counted. One that runs out of steps may have up to 50 meV left. The size correction (after Kumagai and Oba) uses a static permittivity of 15.9 to 19.2 by axis. Of three sites it is on the one that is lowest at a charge of +1, by 0.41 and 0.64 eV in PBEsol. Its other charges were started only there, and on another site its levels may differ.", "Aligned by the mean electrostatic potential, HSE06's valence-band top lies 0.80 eV below r²SCAN's, and its conduction-band bottom 0.34 eV above r²SCAN's, whose gap is 2.80 eV with the supercell's settings. These values leave out spin–orbit coupling, which hardly changes the ground state's gap. Unless it is said below, a deep level stays put while those edges move, so its depth changes by that edge's shift.", "The charges' crossing (+1/−1) lies 3.25 eV above the valence-band top.", "At a charge of +1, it has 1 Ca at 2.22 Å, 2 Zr at 2.25 Å and 1 O at 2.42 Å, where O had 2 Zr at 2.03 Å, 1 Ca at 2.21 Å and 1 O at 2.48 Å. At a charge of −1, it has 1 Ca at 2.22 Å, 2 Zr at 2.25 Å and 1 O at 2.43 Å, where O had 2 Zr at 2.03 Å, 1 Ca at 2.21 Å and 1 O at 2.48 Å. At a charge of 0 the defect has the localised electron. 27% of its orbital is on one Te, with 49% in all on five O nearby. The Te's 6 bonds to O, of 1.90 to 2.00 Å, lengthen by between 0.05 and 0.20 Å.", "These energies put the crystal 63 meV per atom above its competing phases of other formulas, so it is taken as level with them, which narrows the chemical potentials' range or fixes them.", "The following capture's numbers are only for information, and aren't settled, since the energy of one of its two charges isn't. At a charge of 0 the defect can capture a hole from the valence-band top, which frees 3.11 eV. The atoms then move, by 1.5 amu^½ Å in mass-weighted distance, and give 1.35 eV to phonons, so the emission peaks at 1.75 eV. Of that relaxation, 0.40 eV is the correction for the cell's size, mostly for the ions' polarisation beyond it. The motion and its forces are only those within the cell. By the forces that set off that motion, the phonons' mean energy is 80 meV, and so the Huang–Rhys factor is 17. That makes the band 0.78 eV wide at half its height in the cold, and 0.81 eV at 300 K. The two states' parabolas cross 0.57 eV up, which is the classical barrier to capture without light. Any error in HSE06's gap passes into these energies.", "At a charge of 0 the electron is loosely trapped. In our tests such ones came out up to 1.1 eV deeper than in HSE06, so that charge's energy and levels aren't settled.", "These numbers aren't settled, and are only for information. The charges that came out stable are +1, 0 and −1. With the Fermi level at the valence-band top, the formation energy came out at 1.31 eV at a charge of 0. A localised carrier's energy is from an orbital of the distorted cell without it, and moves with its band edge from r²SCAN to HSE06. Counted from the valence-band top, the runs put the level (+1/0) at 3.11 eV and the level (0/−1) at 3.40 eV.", "F₂ and O₂ are taken as no richer than at 1000 K and 1 bar, and all else is at 0 K. With the Fermi level less than 1.79 eV above the valence-band top its energy is below zero, so it would form until it had pushed the Fermi level back. No growth is in equilibrium with so unstable a crystal. Its own atoms' chemical potentials are on average 0.06 eV higher than those that are used, and one element's may be many times that, which would shift the formation energies, but not the levels.", "Only the nearest neighbours are listed, so longer bonds may be left out. HSE06 often makes so wide a gap too narrow, by a few tenths of an eV or, in the widest, by over 2 eV, so levels may lie further from one edge or both than is given, and one just inside the true gap may be missed. The edges' error also passes into the formation energies of charged states, and of those with a shallow or localised carrier."], "on_the_method": {"known_error": "Twenty donors' levels were 0.15 eV from measured ones on average, but the seven deeper than 0.1 eV were 0.4 off and the worst 1.4; formation energies were 0.5 eV off for Schottky and Frenkel pairs, nearly all in halides, and a like calculation of neutral oxygen vacancies was 0.8 eV off."}}, "run_times": {"this_property": ["Our DFT code, r²SCAN single point (12 atoms, 72 k-points): 8 s on 4 vCPUs (Intel Xeon).", "Our DFT code, HSE06 single point (12 atoms, 64 k-points): 36 s on 16 vCPUs (Intel Xeon).", "Our DFT code, r²SCAN single point with band energies (12 atoms, 108 k-points, bands at 4 k-points): 10 s on 4 vCPUs (Intel Xeon).", "Our DFT code, r²SCAN DFPT Γ-point phonons, permittivity and Born charges with their ground state (12 atoms, 72 k-points, further k-points of its own for the field's response): 27 s on 16 vCPUs (AMD EPYC).", "pydefect, finite-size charge corrections, 15 runs: 2 to 3 s each on 4 vCPUs (AMD EPYC), summing to 37 s.", "Its runs, timed or not, include those on the perfect crystal, and any on an element, but not those behind its hull of competing phases."]}}